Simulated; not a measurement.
{"material": "amorphous Ta₇₄Zr₂₆ oxide", "nominal_atomic_percent": {"O": 70.33, "Ta": 21.96, "Zr": 7.72}, "how_its_cells_were_made": "The learned potential PET-MAD-S 1.6 cooled 6 melts of about 100 atoms (starting temperature 4100 to 4500 K) at 91 to 99 K/ps, with its pressure corrected to DFT's, to 45% of their starting temperature, and then to 300 K in a few ps. VASP, in r²SCAN+rVV10 without spin, then relaxed each glass's atoms and volume at 0 K. Springs kept the hot anions from pairing. So fast a quench leaves more disorder than a real glass has, and the composition may really crystallise or unmix.", "cell": "Number 5 of 6. One cell's values scatter about the glass's.", "atoms_in_the_cell": {"O": 71, "Ta": 22, "Zr": 8}, "structure": {"method": "A learned potential's quench, last relaxed in r²SCAN+rVV10 by our DFT code.", "cubic_cell_side_angstrom": 11.166, "positions_angstrom": {"O": [[8.6, 0.89, 2.28], [6.83, 1.31, 9.2], [3.4, 5.79, 10.55], [1.92, 1.21, 1.32], [9.13, 5.76, 6.15], [10.92, 3.96, 6.36], [6.85, 7.54, 6.62], [7.2, 10.64, 7.06], [2.87, 9.06, 1.06], [2.32, 6.82, 3.76], [9.8, 2.01, 10.62], [5.09, 4.39, 8.78], [10.72, 2.44, 1.96], [7.03, 4.4, 5.65], [0.74, 3.44, 0.08], [1.95, 2.33, 7.28], [5.41, 0.86, 5.88], [2.16, 4.19, 4.8], [10.58, 8.29, 8.94], [10.66, 8.21, 0.4], [7.59, 2.12, 6.2], [6.06, 1.64, 0.87], [1.09, 5.87, 0.49], [3.03, 9.39, 4.0], [9.43, 0.52, 8.36], [0.38, 10.43, 7.63], [9.23, 0.38, 4.96], [6.68, 1.65, 3.88], [4.91, 7.88, 10.81], [2.65, 5.03, 7.31], [7.35, 7.38, 1.1], [9.04, 3.34, 7.92], [4.09, 6.43, 2.12], [4.5, 6.53, 5.16], [0.52, 1.82, 4.64], [9.84, 5.72, 10.87], [4.48, 1.83, 8.67], [10.89, 10.87, 0.44], [8.39, 9.54, 9.56], [8.96, 9.18, 2.38], [5.55, 9.79, 9.37], [3.98, 2.91, 0.37], [0.33, 5.83, 8.72], [9.12, 8.9, 6.66], [0.74, 6.78, 5.89], [5.22, 8.58, 2.78], [4.27, 3.16, 6.17], [1.9, 8.08, 9.93], [3.27, 1.63, 3.94], [3.22, 10.49, 8.51], [2.57, 3.58, 9.6], [9.33, 3.02, 4.39], [4.69, 9.52, 6.27], [2.58, 0.35, 6.05], [5.2, 3.86, 3.69], [9.98, 7.88, 4.46], [8.62, 4.51, 1.66], [6.99, 6.82, 9.75], [5.83, 4.89, 11.15], [2.58, 4.17, 2.1], [4.5, 7.08, 8.18], [7.45, 7.36, 4.04], [1.22, 1.05, 9.64], [11.07, 10.96, 3.05], [7.67, 3.52, 10.21], [0.78, 8.4, 2.7], [6.82, 10.03, 1.13], [10.96, 5.52, 3.08], [4.77, 0.19, 2.63], [3.92, 0.04, 11.08], [6.93, 10.28, 3.88]], "Ta": [[8.63, 2.03, 9.16], [0.83, 5.32, 7.02], [10.16, 1.41, 3.49], [7.45, 0.3, 5.41], [2.42, 4.42, 0.25], [0.31, 7.13, 10.25], [5.89, 2.96, 5.16], [6.79, 0.54, 2.21], [8.88, 3.76, 6.03], [10.66, 9.53, 1.82], [0.36, 1.46, 0.11], [3.77, 1.21, 1.28], [5.1, 6.17, 9.86], [0.42, 6.99, 3.97], [9.7, 9.74, 8.2], [3.35, 8.13, 2.59], [3.52, 3.47, 8.05], [8.53, 7.4, 5.61], [2.15, 2.38, 5.23], [5.02, 7.66, 6.48], [7.09, 8.53, 2.6], [1.81, 0.37, 7.89]], "Zr": [[3.52, 9.28, 10.31], [5.44, 0.06, 7.99], [3.99, 10.92, 4.67], [5.74, 2.87, 10.29], [6.89, 8.76, 10.54], [3.64, 5.14, 3.59], [7.88, 5.41, 0.11], [10.57, 4.54, 1.35]]}}, "density": {"method": "The volume that VASP's r²SCAN+rVV10 gave after the learned potential's quench.", "known_error": "It was 4% from the measured density (root mean square) in 45 oxide glasses and dense films.", "g_per_cm3": 6.97}, "thermal_conductivity": {"method": "Calculated by the harmonic theory of Allen and Feldman, in r²SCAN+rVV10 without spin, by our plane-wave PAW DFT code. That relaxed the cell's atoms again at its volume, to 0.003 eV/Å, and found its force constants by perturbation theory, at 500 eV and Γ. They were interpolated to 4×4×4 wavevectors, with the long-ranged forces of the Born charges. A mode's diffusivity sums its couplings to the others by the heat flux, and we gave that sum's delta function a Gaussian's standard deviation of 1.1 meV, which is four spacings of the lower half of the modes. The modes have Bose–Einstein statistics, and the structure is frozen at every temperature. Anharmonicity, the long free paths of sound waves, any electrons' heat and a film's interfaces are left out.", "known_error": "It usually reads low, and it failed its check on films. For about 55 bulk oxide glasses at room temperature, it gave a median 0.8 of the measured value, and 0.65 to 1.1 for eight in ten. About a quarter of those were measured as diffusivities, which we multiplied by our own heat capacities. For 19 oxide and nitride films the median was 0.8 too, but that range was 0.5 to 1.6, and it predicted the changes between one laboratory's films no better than assuming none. In–Zn and In–Ga–Zn oxides read 0.45 to 0.75, and no oxide of Hf or Zr could be checked. Other temperatures are nearly unchecked, and the cold values can be much lower still, as Si₃N₄'s was at 100 K.", "cautions": ["Some of these results are doubtful; see the notes after them."], "at_300_k_w_per_m_k": 0.747, "along_x_y_and_z_at_300_k_w_per_m_k": [0.779, 0.724, 0.739], "by_temperature_w_per_m_k": {"100 K": 0.397, "150 K": 0.533, "200 K": 0.628, "250 K": 0.697, "300 K": 0.747, "400 K": 0.813, "500 K": 0.852, "600 K": 0.876}, "notes_on_the_results": {"cautions": ["In this cell, some interpolated modes away from Γ are imaginary, and are left out."]}}, "dielectric_response": {"method": "Perturbation theory in r²SCAN+rVV10 by our DFT code, on a shifted 2×2×2 mesh, with the ions' part from the harmonic modes at Γ. One soft mode can dominate that part in a cell.", "known_error": "These weren't themselves checked against measurements. In 356 oxide cells both constants were a median 2% above those of a method in VASP, whose static constant erred by about 25% against measured oxides. That one was 1.6 to 1.8 times too high for five of nine films with much La or Zr, and only 0.4 to 0.6 of the four highest measured constants, those of Nb₂O₅, SrTa₂O₆, LaLuO₃ and a bismuth borate.", "electronic_dielectric_constant": 4.35, "static_dielectric_constant": 20.6, "mean_born_charges_e": {"O": -2.55, "Ta": 6.28, "Zr": 5.38}}, "run_times": ["r²SCAN+rVV10 relaxation, perturbation theory with a field and Allen–Feldman sums in our DFT code (101 atoms): 611 s on 16 vCPUs (AMD EPYC)."]}